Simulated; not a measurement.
{"formula": "Ti4NbSiSb2", "space_group": "I4/mcm", "property": "optical response and colour of a metal", "method": {"name": "r²SCAN", "program": "dft", "known_error": "In our tests on 21 metals, its reflectance near 633 nm missed the measured one by 4 percentage points in the median, but by 19 to 28 in copper, TiN and AuAl₂, and in an earlier test by 38 in VN."}, "notes": ["The spectrum is that of independent particles, without local fields or spin–orbit coupling. The free electrons' damping isn't calculated, but taken as 0.1 eV. The transitions between bands are smeared by 0.1 eV, and their lifetimes, which would smooth peaks and dips, are left out.", "A reflectance is a flat surface's at normal incidence, and the colour is that of its mirror reflection in daylight. They and ε are means over polarisations. The film is free-standing and has that mean ε, and the sunlight is AM1.5G. The sphere is far smaller than the wavelength, and a value for a range is a mean over photon energy.", "The lowest plasmon is taken as the first energy at which ε₁ rises through zero with an ε₂ under 2, or under 5 if that zero is sharp. The strongest peak of energy loss can lie far higher. Over 8 eV ε₁ often grazes zero, so the plasmon can be many eV wide, and another zero could have counted. Its energy hasn't been tested against measurement."], "structure": {"cell": {"a": 10.398, "c": 5.182}, "sites": [["Ti", "16k", 0.0694, 0.2107, 0], ["Nb", "4b", 0, 0.5, 0.25], ["Si", "4a", 0, 0, 0.25], ["Sb", "8h", 0.1691, 0.6691, 0]], "relaxed_in": "r²SCAN", "starting_structure": "a calculated one, made by putting other elements into a structure from the Materials Project or the Crystallography Open Database and relaxing it with the learned potential PET-OMat"}, "values": {"unscreened_plasma_energy_of_free_electrons_eV": 2.64, "least_unscreened_plasma_energy_over_polarisations_eV": 2.21, "polarisation_of_plasmon_and_onset": "along c", "lowest_plasmon_eV": 18.49, "interband_onset_eV": null, "reflectance_percent": {"450 nm": 47, "550 nm": 46, "633 nm": 51, "650 nm": 53}, "permittivity_at_633_nm": {"ε1": -1.4, "ε2": 16}, "interband_ε2": {"0.5 eV": 68, "0.75 eV": 56, "1 eV": 37, "1.25 eV": 28, "1.5 eV": 23, "2 eV": 15, "3 eV": 14, "5 eV": 10}, "plasmonic_quality_−ε1/ε2_at_633_nm": 0.09, "colour_CIELAB": {"L*": 74, "a*": 3, "b*": 0, "C*": 3}, "sunlight_absorbed_by_an_opaque_piece_percent": 45, "daylight_through_a_10_nm_film_percent": 29, "width_of_hyperbolic_range_eV": 0.0, "absorption_of_a_small_sphere_in_water_um2_per_um3": {"400 to 700 nm": 15, "700 to 1350 nm": 5.5}, "mean_interband_ε2_from_800_to_2500_nm": 40}, "ground_state": {"method": "r²SCAN", "program": "dft", "energy_above_hull_meV_per_atom": 24, "magnetic_order": "none"}, "notes_on_the_results": {"notes": ["The free electrons' plasma energy is 2.64 eV (2.2 across c and 3.3 along c). The plasmon is given for light polarised along c, where the crystal conducts best. That polarisation's ε₁ first rises through zero at 1.51 eV, but with an ε₂ of 24 that is too damped to count as a plasmon. The lowest zero that is sharp, or has little loss, is the plasmon at 18.49 eV.", "Up to 8 eV, the mean ε₂ of the transitions between bands has a local peak of 12 at 6.1 eV. For light polarised along c, the ε₂ of the transitions between bands is already over 1 at 0.3 eV, the lowest energy that is looked at, so no onset is given. A clear window, in which it stays under 1 just above the plasmon, is looked for only where the plasmon lies under 5 eV.", "At 633 nm, by axis, ε is 0.47 + 14i across c and −5.1 + 19i along c. Depending on the polarisation, it reflects 48% across c and 59% along c, a contrast of 11 points.", "The absorption of a small sphere of it in water has no strong, clear peak between 0.5 and 5 eV, but rises to 44 μm² per μm³ by 5 eV. The sphere's plasmon needs ε₁ near −3.5 and a small ε₂.", "From 2.43 eV to 3.05 eV, ε₁ is negative for one polarisation and positive for another, and that is the widest of several such stretches. But to count as hyperbolic it has to be larger in size than ε₂ in both, and no such range is 0.05 eV wide. Within that stretch it comes nearest at 2.64 eV, where ε is 5.1 + 15i across c and −1.6 + 16i along c."]}, "run_times": {"this_property": ["r²SCAN single point with independent-particle optics (16 atoms, 320 k-points, 80-point k-mesh for the optics, 230 bands, k·p interpolation between the k-points): 2.4 min on 4 vCPUs (AMD EPYC)."]}}